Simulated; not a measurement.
{"formula": "Mn2CoInC", "space_group": "P4/mmm", "property": "plasma frequency and Fermi velocity", "method": {"name": "r²SCAN", "program": "The DFT code and BoltzTraP2 26.3.1", "known_error": "In our tests on 28 metals, its plasma frequencies missed the measured ones by 13% in the median and were mostly too high, most of all in the magnets Fe and FeSn, at 1.7 and 2.6 times the measured."}, "notes": ["BoltzTraP2 interpolated the bands from 294 irreducible k-points. The sums over the Fermi surface are at 300 K, without spin–orbit coupling. The plasma frequency is Drude's, unscreened. All electrons are taken to have one mean free path λ, which isn't calculated. Correlations that make electrons heavier are left out.", "These are the figures of the magnetic order that is given, and can change much with that order.", "The remaining notes are on the crystal's structure and ground state.", "r²SCAN puts the magnetic metals Cr, Fe and Co too low in energy beside many of their compounds, so one that has been made can seem unstable, most of all where that element is among its competing phases.", "r²SCAN can give a metal moments that are too large, or that the real one lacks, and can choose the wrong order.", "r²SCAN's large moments on Mn made several metals' volumes over 5% too large in our tests."], "structure": {"cell": {"a": 4.053, "c": 3.882}, "sites": [["Mn", "2e", 0, 0.5, 0.5], ["Co", "1a", 0, 0, 0], ["In", "1c", 0.5, 0.5, 0], ["C", "1b", 0, 0, 0.5]], "relaxed_in": "r²SCAN", "starting_structure": "a calculated one from the Alexandria database"}, "values": {"plasma_frequency_eV": 3.64, "rms_fermi_velocity_1e5_m_per_s": 4.24, "resistivity_times_mean_free_path_1e-16_ohm_m2": 16.7, "lowest_plasma_frequency_eV": 3.4, "highest_plasma_frequency_eV": 3.75, "resistivity_times_mean_free_path_along_best_axis_1e-16_ohm_m2": 15.3, "resistivity_times_mean_free_path_along_worst_axis_1e-16_ohm_m2": 20.5, "spin_polarisation_of_current_percent": -2}, "ground_state": {"method": "r²SCAN", "program": "dft", "energy_above_hull_meV_per_atom": 109, "magnetic_order": "ferromagnetic"}, "notes_on_the_results": {"notes": ["The plasma frequency is 3.75 eV in the ab plane and 3.40 along c, with a root mean square of 3.64.", "The resistivity times λ is 15.3 × 10⁻¹⁶ Ω m² in the ab plane and 20.5 along c, with a harmonic mean of 16.7.", "The mean plasma frequency is 2.55 eV for the majority spin and 2.60 eV for the minority spin, which add in squares. In these sums the two spins have 0.13 and 0.23 states per eV and atom, with root-mean-square velocities of 4.86 and 3.82 × 10⁵ m/s. With one relaxation time, the current's spin polarisation is 2%, in favour of the minority spin."]}, "run_times": {"this_property": ["r²SCAN single point with band energies (5 atoms, 1,728 k-points, bands at 120 k-points, spin-polarised): 22 s on 4 vCPUs (AMD EPYC).", "r²SCAN single point with band energies, 2 runs (5 atoms, 1,728 k-points, spin-polarised): 12 s (bands at 294 k-points) and 13 s (bands at 320 k-points) on 16 vCPUs (Intel Xeon).", "BoltzTraP2, band interpolation and Boltzmann transport, 2 runs (5 atoms, 8 bands): 8 s (120 irreducible k-points) and 9 s (294 irreducible k-points) on 4 vCPUs (AMD EPYC).", "Together these used 9.3 vCPU-minutes."]}}